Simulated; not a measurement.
{"material": "amorphous SiO₂/largely crystalline HfO₂ with an oxide layer of 50% B and 50% Sr", "family": "dipole layers between amorphous silica and largely crystalline hafnia", "design": {"dopant": "B", "codopant": "Sr", "share": 50}, "added_cations_1e14_per_cm2": {"B": 3.63, "Sr": 3.63}, "method": "Learned potentials made this structure. NEP89 quenched the two films, and PET-MAD relaxed them, and then, with every mass set to 25 u, melted the middle of the stack at 5000 K, held it at 3200 K for 4.5 ps, cooled it to 1400 K in 9 ps and then to 100 K, and relaxed it. r²SCAN at 500 eV (PAW, Γ point, dipole correction) then relaxed it for up to 12 steps, towards 0.12 eV/Å. Atoms tagged 0 stayed where the potentials put them, and those tagged 2 moved as one body. The undoped stacks' and crystalline oxides' values were calculated beforehand in the DFT code, with the same PAW files. A threshold shift is the vacuum step of a blank, which is the same stack with a layer of HfO₂, less this stack's.", "check_against_measurements": "This method missed its check: for six elements, differences between mean shifts were 0.32 V off, where 0.25 was allowed and predicting no change gives 0.44. That supports a large change's direction, and not its size. The other quantities are unchecked. No measured shift was compared for B. Measured with Sr alone, in other stacks: the most negative of five caps of unknown dose (Kirsch et al., Applied Physics Letters, 2008), whose shifts were 0.25 to 0.6 V in size (Sivasubramani et al., VLSI Symposium 2007).", "limits": "There is no silicon channel, gate metal or fixed charge, and the layer was put at the interface by hand. The potentials have no explicit long-range electrostatics. PET-MAD's energies favour large dipoles more than r²SCAN's do, so it probably exaggerates differences between layers. The slab's free faces can set its gap. The melt's height is fixed by an assumed volume for each oxide, which the added thickness mostly repeats.", "note": "This is one small glass. Its step scatters from glass to glass by 0.6 to 1.2 V, depending on the layer, so only the mean of many is a prediction. A state's shares are as the DFT code divides it among the atoms, and another division would give other shares.", "zero_of_the_shifts": "The blank only adds HfO₂ to HfO₂, which should shift nothing, yet its vacuum step lies 0.26 ± 0.05 V from that of the stack with no layer, for an unknown cause. So the zero of these shifts is unsure by about that much, and those from the blank were mostly more negative than the measured ones.", "threshold_shift_of_all_cells_V": {"mean": -0.779, "standard_error": 0.09, "cells": 127, "mean_from_the_stack_with_no_layer": -0.516}, "r2SCAN": {"vacuum_step_hafnia_less_silica_eV": -0.492, "slab_gap_eV": 4.205, "highest_filled_state_shares": {"O": 0.95, "Si": 0.0, "Hf": 0.04, "Sr": 0.01, "B": 0.0}, "lowest_empty_state_shares": {"O": 0.62, "Si": 0.06, "Hf": 0.14, "Sr": 0.17, "B": 0.01}, "threshold_shift_V": -0.86, "largest_force_left_eV_per_angstrom": 0.308, "dopants": {"B": {"effective_coordination_number": 2.95, "oxygen_bond_angstrom": 1.373, "share_of_its_oxygens_on_Si": 0.27, "share_of_its_oxygens_on_Hf": 0.45}, "Sr": {"effective_coordination_number": 4.93, "oxygen_bond_angstrom": 2.499, "share_of_its_oxygens_on_Si": 0.26, "share_of_its_oxygens_on_Hf": 0.63}}, "Si_O_Si_bridges": 47, "oxygens_on_one_Si": 3, "O_O_bonds": 0}, "structure_from_the_learned_potentials": {"cell_angstrom": [10.5, 10.5, 29.0], "elements": "O O O O Si O O Si O Si O Si O O O O O Si Si O O Si Si Si O Si O O O Si O O O Si Si O O O Si O Si O O Si O Si O O Si O O O O O Si O O O O O O Si O Si Si O O O Si O O Si O O Hf O O O O O Hf O Hf Hf O O O Hf Hf O Hf Hf O O Hf Hf O O O O O O O O O Hf O O Hf Hf O O O O O O O Hf O O O Hf Hf Hf O Hf Hf O O O Hf O O O Hf O O O Hf O Hf O Hf O Sr O Sr O O Sr O Sr B O O B O O B B O O", "tags": "111010101100111010101010011111110101000001110000000000011001110011110001112212122212112122222111111122121221212212112121112111222212211221112122111111111111111111", "positions_angstrom": [[2.434, 5.932, 11.541], [7.967, 8.098, 10.09], [10.041, 2.426, 12.383], [5.884, 2.443, 5.682], [0.917, 1.854, 11.766], [0.564, 1.267, 5.597], [6.669, 9.584, 14.622], [8.22, 1.629, 8.483], [8.723, 5.8, 9.348], [4.043, 5.801, 11.492], [4.979, 0.571, 7.448], [3.121, 4.092, 7.865], [5.889, 9.959, 12.392], [0.502, 9.545, 9.805], [9.9, 8.61, 11.98], [8.508, 2.124, 5.443], [9.068, 0.412, 11.252], [9.2, 8.319, 6.06], [1.446, 8.404, 9.172], [8.0, 7.351, 5.454], [5.726, 0.828, 10.105], [5.835, 0.018, 8.701], [8.504, 7.842, 11.643], [1.862, 1.843, 8.96], [3.276, 1.653, 5.814], [4.352, 7.859, 9.221], [8.509, 2.282, 9.861], [2.738, 5.035, 9.194], [0.254, 4.701, 10.602], [1.55, 5.598, 10.207], [8.335, 3.91, 11.495], [0.91, 6.974, 9.697], [7.012, 6.582, 7.731], [9.152, 5.118, 10.765], [3.934, 6.487, 6.352], [2.985, 8.612, 9.671], [9.583, 1.3, 7.679], [5.411, 6.386, 5.658], [4.66, 1.943, 6.632], [0.157, 7.94, 5.41], [6.974, 6.236, 6.129], [1.029, 0.259, 12.126], [3.242, 2.035, 9.884], [8.684, 2.11, 11.448], [1.915, 0.639, 7.868], [9.534, 1.0, 6.076], [1.792, 3.168, 7.997], [2.84, 7.321, 5.493], [8.152, 7.243, 8.691], [7.395, 0.229, 8.294], [2.162, 9.77, 5.607], [4.149, 7.168, 7.794], [7.429, 4.682, 5.811], [3.195, 5.057, 6.577], [1.643, 8.293, 5.99], [4.68, 1.847, 12.179], [4.733, 6.751, 10.359], [9.048, 9.944, 5.809], [7.467, 2.858, 7.724], [8.875, 6.291, 11.878], [4.757, 6.196, 12.88], [5.912, 0.892, 11.701], [4.41, 3.12, 7.722], [1.981, 0.748, 6.223], [3.604, 2.709, 11.323], [0.75, 1.837, 10.119], [5.502, 8.974, 9.01], [2.216, 2.733, 12.171], [7.337, 3.072, 6.116], [9.196, 7.953, 7.663], [1.437, 8.235, 7.587], [10.37, 9.973, 11.249], [6.241, 0.596, 17.512], [9.08, 0.908, 17.845], [2.253, 0.542, 23.162], [0.501, 6.94, 23.586], [7.216, 1.764, 12.198], [2.257, 9.788, 21.577], [7.45, 0.708, 19.795], [5.754, 9.796, 21.574], [9.252, 0.543, 23.16], [5.754, 7.269, 21.775], [9.23, 10.051, 19.415], [5.753, 0.546, 23.158], [3.983, 3.471, 19.939], [7.529, 8.655, 19.826], [5.753, 2.019, 21.768], [5.284, 9.927, 16.066], [7.504, 8.382, 22.058], [7.504, 4.5, 23.531], [5.753, 5.795, 23.163], [0.505, 3.128, 22.06], [4.005, 4.499, 23.534], [0.419, 3.384, 19.92], [7.515, 7.296, 18.16], [0.36, 2.237, 17.906], [7.539, 3.367, 19.937], [5.705, 6.177, 17.947], [1.088, 8.263, 16.149], [2.284, 6.337, 17.91], [0.503, 4.498, 23.531], [9.254, 7.264, 21.765], [0.717, 0.669, 19.201], [7.507, 6.942, 23.585], [4.043, 0.625, 19.246], [7.504, 3.132, 22.057], [2.254, 7.261, 21.772], [0.47, 8.685, 19.929], [4.002, 8.38, 22.061], [9.324, 4.778, 19.479], [7.504, 9.75, 23.533], [0.502, 9.748, 23.528], [7.461, 8.265, 12.802], [2.254, 2.011, 21.77], [5.728, 8.672, 17.874], [2.274, 8.925, 18.0], [4.001, 6.941, 23.59], [5.694, 4.661, 19.422], [9.255, 2.014, 21.77], [9.287, 8.718, 17.896], [4.04, 8.62, 19.921], [2.281, 4.689, 19.432], [4.003, 3.132, 22.059], [4.071, 7.315, 18.313], [5.954, 3.405, 17.843], [2.402, 10.168, 19.586], [2.253, 5.792, 23.163], [5.753, 4.547, 21.576], [4.003, 1.691, 23.586], [4.005, 9.75, 23.535], [7.454, 2.121, 18.303], [7.502, 1.693, 23.583], [9.251, 9.792, 21.575], [1.959, 3.517, 17.805], [5.775, 10.076, 19.396], [9.254, 4.541, 21.573], [0.503, 1.689, 23.589], [0.556, 5.926, 19.741], [0.544, 7.421, 18.328], [3.991, 5.914, 19.727], [9.253, 5.794, 23.157], [7.553, 5.86, 19.586], [0.504, 8.378, 22.057], [2.256, 4.54, 21.578], [3.926, 2.965, 16.409], [9.438, 6.202, 17.881], [9.414, 5.079, 15.797], [5.532, 6.65, 15.042], [3.599, 8.565, 16.143], [6.332, 3.928, 12.986], [7.35, 5.108, 14.741], [9.887, 10.065, 15.825], [4.776, 5.784, 14.249], [0.62, 1.546, 16.15], [4.31, 0.875, 15.47], [6.674, 9.27, 13.308], [9.15, 3.503, 17.779], [4.374, 4.571, 14.58], [6.834, 6.247, 15.303], [2.315, 8.623, 16.588], [4.355, 4.178, 11.256], [7.646, 7.002, 16.115]]}, "structure_after_r2SCAN": {"cell_angstrom": [10.5, 10.5, 29.0], "elements": "O O O O Si O O Si O Si O Si O O O O O Si Si O O Si Si Si O Si O O O Si O O O Si Si O O O Si O Si O O Si O Si O O Si O O O O O Si O O O O O O Si O Si Si O O O Si O O Si O O Hf O O O O O Hf O Hf Hf O O O Hf Hf O Hf Hf O O Hf Hf O O O O O O O O O Hf O O Hf Hf O O O O O O O Hf O O O Hf Hf Hf O Hf Hf O O O Hf O O O Hf O O O Hf O Hf O Hf O Sr O Sr O O Sr O Sr B O O B O O B B O O", "tags": "111010101100111010101010011111110101000001110000000000011001110011110001112212122212112122222111111122121221212212112121112111222212211221112122111111111111111111", "positions_angstrom": [[2.472, 5.934, 11.538], [8.03, 8.118, 10.064], [10.042, 2.425, 12.415], [5.884, 2.443, 5.682], [0.918, 1.9, 11.748], [0.564, 1.267, 5.597], [7.303, 10.046, 14.269], [8.22, 1.629, 8.483], [8.722, 5.792, 9.335], [4.093, 5.817, 11.494], [4.979, 0.571, 7.448], [3.121, 4.092, 7.865], [5.935, 9.968, 12.325], [0.543, 9.585, 9.802], [9.991, 8.618, 11.949], [8.508, 2.124, 5.443], [9.088, 0.431, 11.296], [9.2, 8.319, 6.06], [1.469, 8.419, 9.176], [8.0, 7.351, 5.454], [5.713, 0.854, 10.072], [5.835, 0.018, 8.701], [8.602, 7.844, 11.597], [1.862, 1.843, 8.96], [3.276, 1.653, 5.814], [4.367, 7.86, 9.218], [8.552, 2.265, 9.853], [2.751, 5.033, 9.186], [0.285, 4.695, 10.571], [1.582, 5.608, 10.21], [8.368, 3.918, 11.492], [0.937, 6.992, 9.712], [7.012, 6.582, 7.731], [9.181, 5.109, 10.748], [3.934, 6.487, 6.352], [3.009, 8.634, 9.66], [9.583, 1.3, 7.679], [5.411, 6.386, 5.658], [4.66, 1.943, 6.632], [0.157, 7.94, 5.41], [6.974, 6.236, 6.129], [1.043, 0.308, 12.15], [3.229, 2.06, 9.872], [8.662, 2.163, 11.455], [1.915, 0.639, 7.868], [9.534, 1.0, 6.076], [1.792, 3.168, 7.997], [2.84, 7.321, 5.493], [8.152, 7.243, 8.691], [7.395, 0.229, 8.294], [2.162, 9.77, 5.607], [4.149, 7.168, 7.794], [7.429, 4.682, 5.811], [3.195, 5.057, 6.577], [1.643, 8.293, 5.99], [4.613, 1.801, 12.118], [4.752, 6.729, 10.309], [9.048, 9.944, 5.809], [7.467, 2.858, 7.724], [9.01, 6.309, 11.844], [4.814, 6.312, 12.819], [5.896, 0.926, 11.673], [4.41, 3.12, 7.722], [1.981, 0.748, 6.223], [3.599, 2.743, 11.309], [0.742, 1.84, 10.112], [5.524, 8.968, 8.993], [2.198, 2.802, 12.14], [7.337, 3.072, 6.116], [9.196, 7.953, 7.663], [1.437, 8.235, 7.587], [10.4, 10.008, 11.246], [6.89, 1.437, 17.007], [9.757, 1.735, 17.271], [2.88, 1.397, 22.608], [1.128, 7.795, 23.032], [7.193, 1.802, 12.149], [2.884, 10.643, 21.023], [8.097, 1.558, 19.251], [6.381, 10.651, 21.02], [9.88, 1.398, 22.606], [6.381, 8.124, 21.221], [9.849, 10.874, 18.869], [6.38, 1.4, 22.604], [4.603, 4.314, 19.328], [8.143, 9.509, 19.258], [6.38, 2.874, 21.214], [5.953, 10.769, 15.571], [8.132, 9.237, 21.504], [8.131, 5.355, 22.977], [6.38, 6.65, 22.609], [1.132, 3.983, 21.506], [4.632, 5.354, 22.98], [1.023, 4.225, 19.389], [8.156, 8.094, 17.598], [1.015, 3.041, 17.504], [8.201, 4.225, 19.389], [6.331, 7.016, 17.505], [1.754, 9.065, 15.544], [2.935, 7.221, 17.395], [1.131, 5.353, 22.977], [9.881, 8.119, 21.211], [1.277, 1.529, 18.874], [8.134, 7.797, 23.031], [4.613, 1.447, 18.498], [8.132, 3.987, 21.503], [2.881, 8.116, 21.218], [1.083, 9.509, 19.36], [4.63, 9.235, 21.508], [9.957, 5.616, 18.907], [8.131, 10.605, 22.979], [1.129, 10.603, 22.974], [7.52, 8.278, 12.683], [2.881, 2.866, 21.216], [6.366, 9.502, 17.324], [2.814, 9.788, 17.432], [4.629, 7.796, 23.036], [6.335, 5.499, 18.894], [9.882, 2.869, 21.216], [9.907, 9.548, 17.31], [4.661, 9.507, 19.366], [2.896, 5.605, 18.906], [4.63, 3.986, 21.505], [4.714, 8.142, 17.81], [6.624, 4.233, 17.349], [2.989, 10.997, 19.026], [2.88, 6.646, 22.609], [6.38, 5.402, 21.022], [4.63, 2.546, 23.032], [4.632, 10.604, 22.981], [8.129, 2.979, 17.766], [8.13, 2.548, 23.029], [9.878, 10.647, 21.021], [2.477, 4.454, 17.326], [6.415, 10.914, 18.848], [9.882, 5.396, 21.02], [1.131, 2.544, 23.035], [1.152, 6.793, 19.181], [1.15, 8.252, 17.747], [4.618, 6.784, 19.24], [9.88, 6.649, 22.603], [8.226, 6.721, 19.045], [1.132, 9.232, 21.503], [2.883, 5.395, 21.024], [4.437, 3.303, 16.567], [10.064, 7.018, 17.261], [9.824, 5.876, 15.146], [5.826, 7.068, 14.796], [4.209, 9.619, 15.584], [6.293, 3.773, 13.385], [7.607, 5.486, 14.49], [10.712, 10.938, 15.278], [4.999, 6.1, 14.215], [1.723, 2.094, 15.992], [5.422, 1.892, 14.789], [6.941, 9.427, 13.121], [9.801, 4.309, 17.208], [4.584, 4.976, 14.764], [7.148, 6.676, 14.972], [2.925, 9.522, 16.031], [4.382, 4.187, 11.295], [8.05, 7.518, 15.602]]}, "run_times": ["melt and quench of 2 cells with the learned potential PET-MAD, 64 runs (162 atoms): 2,868 to 6,389 s each on 4 vCPUs (AMD EPYC).", "r²SCAN relaxation, 128 runs (162 atoms): 114 to 1,656 s each on 16 vCPUs (AMD EPYC, Intel Xeon).", "HSE06 single point, 4 runs (162 atoms): 556 to 766 s each on 16 vCPUs (AMD EPYC, Intel Xeon)."]}